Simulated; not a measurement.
{"defect": "a vacancy of O", "place": "0.6 Å into the amorphous SiO₂ from interface 4, the lower (001) face of Si under SiO₂", "stack": "Al₂O₃/SiO₂ on Si(001)", "series": ["the O vacancy in a stack of Al₂O₃/SiO₂ on Si(001), by its depth at interface 4, the lower (001) face of Si under SiO₂"], "model": "The clean cell has 283 atoms and is 10.9 × 10.9 Å in the plane. It repeats 16 Å of Si, 5 Å of amorphous SiO₂, 10 Å of amorphous Al₂O₃ and 5 Å of amorphous SiO₂, with no vacuum. The cell is a periodic stack of 16 Å of Si(001), at its own r²SCAN lattice in the plane, and 10 Å of amorphous Al₂O₃, of about 3.2 g/cm³, with 5 Å of amorphous SiO₂ between them on each side. The channel's two faces have 24 Si–O and 4 Si–H bonds, and 2 Si–Si between their own atoms. The film has just enough oxygen to close every shell. The learned potentials NEP89 and PET-MAD melted the film and cooled it over about 160 ps, with restraints that kept the faces' chosen bonds, the layers and a small dipole, and kept it from crystallising. It was chosen from several such quenches for a clean gap and a weak field in the channel, in r²SCAN. r²SCAN made and undid 12 defects in it, to let it settle, and relaxed its atoms and its period. A real interface has many local structures, and this is only one model.", "method": "Plane-wave PAW DFT in our DFT code, with waves that fade out about a cutoff of 510 eV and end at 561, the one k-point (¼, ¼, ¼) and 0.01 eV of Gaussian smearing. The meta-GGA r²SCAN and the screened hybrid HSE06 each relaxed all the atoms, at a fixed lattice. The learned potential PET-MAD, which knows no charge, relaxed 48 starts near this site and proposed 15 forms. Rough neutral single points, and then the relaxed states' orbitals, suggested which charges could be stable with the Fermi level between about -1.6 and 2.7 eV on HSE06's scale below. No charge past ±4 was tried, nor past ±2 in a cell that differs from the clean one only by an O atom or an added H. r²SCAN relaxed the likeliest forms, and some that were built by rule, with the charge +2, +1 or 0. In each charge that it held, it also relaxed any new form among the lowest two that another learned potential found from those forms and 32 or more distortions. That search had two rounds, whose starts and forms are counted together, repeats included. The second had more and other distortions, and handed up to twice as many forms to r²SCAN. In the end each charge's Gaussian was moved across the layers from the defect's centre, by its fitted dipole over that charge and by 4 Å at most. The dipole was fitted again there, and that correction is the one used unless it gave a lower energy. The forms were then ranked again. HSE06 relaxed the lowest of them and further starts, with the charge +2, +1 or 0. Each charge's lowest state was then solved again, in every functional, with a free spin and a search for lower electronic states. A charge counts only if it stays at the defect. Its periodic images are removed by this study's own solution of Komsa and Pasquarello's model, with a Gaussian charge and a fitted dipole between layers of calculated permittivity, lined up at the far atoms. As a check, HSE06 relaxed each state again in a cell of twice the area, without that search. A layer's band edges are calculated apart, in the same functional on a k-mesh, and lined up by the potential at its inner atoms. They are the bulk material's, and lack a thin layer's confinement, though a monolayer's are those of the lone sheet. A crystal's have r²SCAN's shift from spin–orbit coupling, which nothing else has, and a glass's lie in the tails of its bands. No energy has vibrations or temperature.", "known_errors": "Against 10 measured levels of dangling bonds at Si and SiC under SiO₂, HSE06 was 0.58 eV off on average (28% of the gap). That failed our check, as it did no better between like cases than predicting no change. On Si its +1/0 levels were on average 0.31 eV too low (28%), and its 0/−1 levels 0.13 eV too high (12%). On SiC those of a C adatom over a second-layer C, which may not be the measured centre, were 2.01 eV too high (62%). Against 46 measured levels of main-group defects in bulk crystals, placed in the middle of such stacks' channels, HSE06 gave a value for 43, and was 0.13 eV off on average (7% of the gap). That missed our marks, but beat predicting no change between like cases. Against 24 measured levels of transition metals placed likewise, HSE06 was 0.18 eV off on average (13% of the gap). That passed our check. Against 9 measured levels in insulators, which are less surely assigned, HSE06 gave a value for 7, and was 0.54 eV off on average (8% of the insulator's calculated gap), mostly too low. That missed our marks, but beat predicting no change between like cases. Against 36 measured valence offsets at insulators, HSE06 was 0.73 eV off on average (36% of their size), mostly too low. That missed our marks, but beat predicting no change between like cases. HSE06's isotropic hyperfine couplings were a median of 22% from 9 measured ones. That missed our marks, but beat predicting no change between like cases. This stack's HSE06 barrier for holes from Si into amorphous SiO₂, as a mean over its interfaces, is 0.74 eV (17%) under the median of 4 laboratories' measurements. This stack's HSE06 barrier for electrons from the valence edge of Si into amorphous SiO₂, as a mean over its interfaces, is 0.49 eV (12%) under the median of 2 laboratories' measurements. A 4×4 k-mesh moved r²SCAN's formation energies of seven defects by up to 0.03 eV (about 1%) in a stack on Si that is 12 Å wide, and a Si vacancy's by 0.18 eV (about 5%) in one of 11 Å. The search for forms had one round unless the method says two, and it can miss a lower one, above all in a glass. After one round, a harder search put some charge over 0.1 eV lower in r²SCAN in 18 of 70 random defects, by 0.55 eV on average (19% of those formation energies) and up to 1.3. After two, a third round did so in 8 of 50 others, by 0.47 eV on average (23% of those formation energies) and up to 1.0. A state with fewer than two unpaired electrons had our DFT code's light search for lower electronic states, and its standard one lowered none of 180 such states. In 139 defects, VASP's r²SCAN levels on the same structures differed by 0.02 eV on average (0.8% of the first layer's HSE06 gap).", "notes": ["The defect may have further levels in its own layer's wider gap, since a charge whose orbital lies in the bands of Si can't be kept on it here.", "At a level outside the gap of Si, one of the two charges would in time give its carrier to those bands. It stays at the defect here, since this thin cell's gap is wider or its own atoms hold it."], "conventions": "Edges, levels and orbitals count from each functional's own valence edge of Si, where that layer comes nearest to the defect. A formation energy has the Fermi level there, and exchanges atoms with O₂ molecules. Atoms keep their numbers in the clean stack. The near atoms' places count from the defect's centre, with z across the layers. Each is at its periodic image nearest that, so a bond may cross the cell's edge. An IAO charge is an atom's charge in our DFT code's intrinsic atomic orbitals. A distortion includes any shift of whole layers against each other, which so small a cell can exaggerate.", "the_site_in_the_clean_stack_in_HSE06": {"atoms": [{"atom": "O114", "bonds_angstrom": ["Si 1.624", "Si 1.631"], "bond_angles_degrees": [133.0], "iao_charge": -0.91}], "distances_between_its_neighbours_angstrom": [2.99]}, "band_edges_eV": {"HSE06": {"Si": {"valence": 0.0, "conduction": 1.13}, "amorphous Al₂O₃": {"valence": -3.17, "conduction": 2.27}, "amorphous SiO₂": {"valence": -3.66, "conduction": 3.82}}, "HISS": {"Si": {"valence": 0.0, "conduction": 1.41}, "amorphous Al₂O₃": {"valence": -3.65, "conduction": 2.86}, "amorphous SiO₂": {"valence": -4.16, "conduction": 4.39}}, "TASK": {"Si": {"valence": 0.0, "conduction": 1.0}, "amorphous Al₂O₃": {"valence": -2.86, "conduction": 3.26}, "amorphous SiO₂": {"valence": -3.42, "conduction": 5.08}}, "r²SCAN": {"Si": {"valence": 0.0, "conduction": 0.76}, "amorphous Al₂O₃": {"valence": -2.57, "conduction": 1.8}, "amorphous SiO₂": {"valence": -3.06, "conduction": 3.31}}, "G₀W₀ from HSE06, in the bulk crystal, on HSE06's scale, with no like correction to the defect's levels": {"known_error": "G₀W₀'s edges aren't shown to be better than the hybrids'. It has no vertex terms or vibrations, its gap of Si is 1.41 eV, or 26% over the 1.12 measured at room temperature, and a start from r²SCAN made seven crystals' gaps 6 to 15% narrower.", "Si": {"valence": -0.55, "conduction": 0.86}}}, "lowest held charges as the Fermi level rises through the gap of Si": {"HSE06": ["0"], "HISS": ["0"], "TASK": ["0"], "r²SCAN": ["0"]}, "charge_transition_levels": [{"charges": "+2/+1", "eV": {"HSE06": 0.3, "HISS": 0.39, "TASK": -0.1, "r²SCAN": 0.02}, "against Si": {"in the gap": ["HSE06", "HISS", "r²SCAN"], "under the valence edge": ["TASK"]}, "in_HSE06": {"both_charges_can_be_the_lowest": false, "mass_weighted_distortion_angstrom_root_u": 3.1, "from the edges of Si, eV": {"over_valence": 0.3, "under_conduction": 0.83}, "from the edges of amorphous Al₂O₃, eV": {"over_valence": 3.46, "under_conduction": 1.97}, "from the edges of amorphous SiO₂, eV": {"over_valence": 3.95, "under_conduction": 3.52}, "at the fixed atoms of charge +2": {"vertical_level_eV": 0.66, "relaxation_energy_eV": 0.36}, "eV in a cell of twice the area": 0.16}}, {"charges": "+2/0", "eV": {"HSE06": -0.5, "HISS": -0.35, "TASK": -0.73, "r²SCAN": -0.69}, "against Si": {"under the valence edge": ["HSE06", "HISS", "TASK", "r²SCAN"]}, "in_HSE06": {"both_charges_can_be_the_lowest": true, "mass_weighted_distortion_angstrom_root_u": 21.2, "note": "The two charges differ in their bonds, so the distortion and any relaxation energy include that rebonding, which may have a barrier.", "from the edges of Si, eV": {"over_valence": -0.5, "under_conduction": 1.62}, "from the edges of amorphous Al₂O₃, eV": {"over_valence": 2.67, "under_conduction": 2.77}, "from the edges of amorphous SiO₂, eV": {"over_valence": 3.16, "under_conduction": 4.31}, "eV in a cell of twice the area": -0.56}}, {"charges": "+1/0", "eV": {"HSE06": -1.29, "HISS": -1.09, "TASK": -1.36, "r²SCAN": -1.41}, "against Si": {"under the valence edge": ["HSE06", "HISS", "TASK", "r²SCAN"]}, "in_HSE06": {"both_charges_can_be_the_lowest": false, "mass_weighted_distortion_angstrom_root_u": 20.6, "note": "The two charges differ in their bonds, so the distortion and any relaxation energy include that rebonding, which may have a barrier.", "from the edges of Si, eV": {"over_valence": -1.29, "under_conduction": 2.42}, "from the edges of amorphous Al₂O₃, eV": {"over_valence": 1.88, "under_conduction": 3.56}, "from the edges of amorphous SiO₂, eV": {"over_valence": 2.37, "under_conduction": 5.11}, "eV in a cell of twice the area": -1.27}}], "U = E(q+1) + E(q−1) − 2E(q), in eV, by q": {"+1": {"HSE06": -1.59, "HISS": -1.49, "TASK": -1.26, "r²SCAN": -1.42}}, "charge_states": [{"charge": "+2", "formation_energy_eV": {"HSE06": 5.81, "HISS": 5.92, "r²SCAN": 6.35}, "in_HSE06": {"net_spin_moment_mu_B": 0, "atoms": [{"atom": "Si280", "bonds_angstrom": {"O111": 1.585, "O254": 1.592, "O269": 1.644, "O221": 1.799}, "bond_angles_degrees": [101.4, 103.4, 107.3, 108.5, 115.9, 120.6], "iao_charge": 1.79, "iao_charge_in_the_clean_stack": 1.8}, {"atom": "Si4", "bonds_angstrom": {"O109": 1.613, "Si10": 2.298, "Si15": 2.301}, "bond_angles_degrees": [113.9, 114.5, 127.2], "iao_charge": 0.83, "iao_charge_in_the_clean_stack": 1.07}, {"atom": "Al153", "bonds_angstrom": {"O150": 1.754, "O170": 1.783, "O119": 1.91, "O198": 1.957, "O270": 2.012}, "iao_charge": 1.34, "iao_charge_in_the_clean_stack": 1.34}, {"atom": "O251", "bonds_angstrom": {"Si124": 1.592, "Al257": 1.718}, "bond_angles_degrees": [117.1], "iao_charge": -0.94, "iao_charge_in_the_clean_stack": -0.89}], "distances_across_the_defect_angstrom": {"Si280–Si4": 4.75}, "new_bonds_angstrom": {"Al153–O270": 2.01, "O221–Si280": 1.8}, "broken_bonds_angstrom": {"Al153–O251": 3.35}, "largest_move_of_a_host_atom_angstrom": {"within 5 Å": 1.86, "beyond": 0.63}, "localised_orbitals": [{"eV": 0.63, "spin": "both", "filling": 0.0, "share_on_the_near_atoms": 0.6, "largest_shares": {"Si4": 0.39}}], "included_correction_for_periodic_images_eV": 0.11, "near_atoms_angstrom": {"Si4": [1.08, 0.5, 1.5], "O109": [2.06, 1.47, 0.66], "O113": [-2.08, -1.6, -0.18], "Si10": [-0.76, 1.55, 2.4], "Si124": [-2.51, -0.78, -1.52], "O251": [-1.38, -0.9, -2.63], "O254": [-0.56, 1.83, -2.45], "O269": [-2.76, 0.88, -1.41], "Si15": [2.11, -1.41, 2.27], "Si280": [-1.92, 2.26, -1.73], "Al257": [-1.01, 0.52, -3.52], "O111": [-1.9, 3.16, -0.43], "Si3": [-2.43, -2.67, 1.04], "Si1": [-1.52, 3.42, 1.16], "Si19": [-2.08, 0.09, 3.73], "Si5": [3.21, 2.58, 1.16], "Si11": [-3.55, -1.27, 2.51], "O150": [-0.84, -3.6, -3.32], "O221": [-2.64, 3.34, -2.97], "Al153": [-1.85, -3.45, -4.75], "O119": [-3.56, -3.44, -3.91], "O170": [-0.58, -2.72, -5.76], "O198": [-2.27, -5.36, -4.7], "O270": [-3.1, -3.41, -6.32]}}, "change of HSE06's formation energy in a cell of twice the area, eV": 0.14, "higher_forms_without_the_electronic_search": {"HSE06": [{"eV_higher": 0.16, "net_spin_moment_mu_B": 0, "new_bonds_angstrom": {"Si124–O150": 1.75, "Al153–O270": 1.85, "Al166–O269": 1.82, "O221–Si280": 1.71}, "broken_bonds_angstrom": {"Si124–O269": 4.78, "Al153–O251": 3.76, "Al171–O270": 2.36}}], "r²SCAN": [{"eV_higher": 0.15, "net_spin_moment_mu_B": 0, "new_bonds_angstrom": {"Si124–O150": 1.75, "Al153–O270": 1.85, "Al166–O269": 1.83, "O221–Si280": 1.71}, "broken_bonds_angstrom": {"Si124–O269": 4.8, "Al153–O251": 3.74, "Al171–O270": 2.35}}, {"eV_higher": 0.38, "net_spin_moment_mu_B": 0, "new_bonds_angstrom": {"O221–Si280": 1.76}, "broken_bonds_angstrom": {"Al153–O198": 2.72}}]}}, {"charge": "+1", "formation_energy_eV": {"HSE06": 6.1, "HISS": 6.31, "r²SCAN": 6.37}, "in_HSE06": {"net_spin_moment_mu_B": 1, "atoms": [{"atom": "Si280", "bonds_angstrom": {"O111": 1.575, "O254": 1.594, "O269": 1.641, "O221": 1.822}, "bond_angles_degrees": [99.7, 103.3, 107.1, 110.0, 114.5, 122.1], "iao_charge": 1.79, "iao_charge_in_the_clean_stack": 1.8}, {"atom": "Si4", "bonds_angstrom": {"O109": 1.656, "Si10": 2.353, "Si15": 2.353}, "bond_angles_degrees": [107.9, 108.3, 113.0], "iao_charge": 0.52, "iao_charge_in_the_clean_stack": 1.07}, {"atom": "Al153", "bonds_angstrom": {"O150": 1.748, "O170": 1.786, "O119": 1.908, "O198": 1.956, "O270": 2.025}, "iao_charge": 1.34, "iao_charge_in_the_clean_stack": 1.34}, {"atom": "O251", "bonds_angstrom": {"Si124": 1.597, "Al257": 1.715}, "bond_angles_degrees": [116.5], "iao_charge": -0.94, "iao_charge_in_the_clean_stack": -0.89}], "distances_across_the_defect_angstrom": {"Si280–Si4": 4.39}, "new_bonds_angstrom": {"Al153–O270": 2.02, "O221–Si280": 1.82}, "broken_bonds_angstrom": {"Al153–O251": 3.3}, "largest_move_of_a_host_atom_angstrom": {"within 5 Å": 1.83, "beyond": 0.65}, "hirshfeld_spins": {"Si4": 0.58}, "hyperfine_couplings_MHz": [{"atom": "Si4", "isotope": "Si-29", "isotropic": -445.1, "principal_values": [-575.1, -381.8, -378.4]}, {"atom": "O109", "isotope": "O-17", "isotropic": -36.9, "principal_values": [-52.1, -29.6, -28.9]}, {"atom": "Si10", "isotope": "Si-29", "isotropic": -34.4, "principal_values": [-48.2, -28.6, -26.4]}, {"atom": "Si15", "isotope": "Si-29", "isotropic": -33.8, "principal_values": [-46.3, -28.5, -26.6]}], "localised_orbitals": [{"eV": -0.24, "spin": "up", "filling": 1.0, "share_on_the_near_atoms": 0.63, "largest_shares": {"Si4": 0.38, "Si10": 0.07, "Si15": 0.07}}, {"eV": 1.46, "spin": "down", "filling": 0.0, "share_on_the_near_atoms": 0.52, "largest_shares": {"Si4": 0.3, "Si10": 0.06, "Si15": 0.06}}], "included_correction_for_periodic_images_eV": 0.02, "near_atoms_angstrom": {"Si4": [0.95, 0.38, 1.04], "O109": [2.07, 1.48, 0.53], "O113": [-2.1, -1.63, -0.2], "Si10": [-0.65, 1.51, 2.36], "Si124": [-2.52, -0.79, -1.51], "O254": [-0.56, 1.83, -2.47], "O251": [-1.41, -0.92, -2.66], "O269": [-2.75, 0.87, -1.42], "Si15": [2.07, -1.32, 2.22], "Si280": [-1.9, 2.25, -1.71], "Al257": [-1.03, 0.51, -3.51], "O111": [-1.89, 3.15, -0.42], "Si3": [-2.43, -2.67, 1.06], "Si1": [-1.52, 3.37, 1.2], "Si5": [3.18, 2.53, 1.14], "Si19": [-2.04, 0.12, 3.7], "Si11": [-3.53, -1.26, 2.52], "O150": [-0.84, -3.61, -3.31], "O221": [-2.64, 3.34, -2.98], "Al153": [-1.85, -3.45, -4.73], "O119": [-3.57, -3.44, -3.9], "O170": [-0.58, -2.72, -5.76], "O198": [-2.28, -5.36, -4.7], "O270": [-3.11, -3.41, -6.31]}}, "change of HSE06's formation energy in a cell of twice the area, eV": 0.0, "higher_forms_without_the_electronic_search": {"r²SCAN": [{"eV_higher": 0.26, "net_spin_moment_mu_B": 1, "new_bonds_angstrom": {"O221–Si280": 1.78}, "broken_bonds_angstrom": {"Al153–O198": 2.75}}]}}, {"charge": "0", "formation_energy_eV": {"HSE06": 4.81, "HISS": 5.22, "r²SCAN": 4.96}, "in_HSE06": {"net_spin_moment_mu_B": 0, "atoms": [{"atom": "Si280", "bonds_angstrom": {"O254": 1.605, "O111": 1.638, "O269": 1.654, "Si4": 2.4}, "bond_angles_degrees": [103.8, 103.9, 103.9, 111.6, 115.5, 117.7], "iao_charge": 1.43, "iao_charge_in_the_clean_stack": 1.8}, {"atom": "Si4", "bonds_angstrom": {"O109": 1.656, "Si10": 2.341, "Si280": 2.4, "Si15": 2.405}, "bond_angles_degrees": [90.7, 100.3, 101.5, 106.8, 111.1, 144.6], "iao_charge": 0.47, "iao_charge_in_the_clean_stack": 1.07}], "distances_across_the_defect_angstrom": {"Si280–Si4": 2.4}, "new_bonds_angstrom": {"Si4–Si280": 2.4}, "largest_move_of_a_host_atom_angstrom": {"within 5 Å": 0.38, "beyond": 0.15}, "included_correction_for_periodic_images_eV": 0.0, "near_atoms_angstrom": {"Si280": [-0.81, 0.86, -0.65], "Si4": [0.82, 0.34, 1.03], "O269": [-2.14, -0.11, -0.77], "O254": [-0.25, 0.93, -2.16], "O109": [2.06, 1.33, 0.56], "O111": [-1.42, 2.31, -0.18], "Si10": [-0.51, 1.37, 2.67], "Si124": [-2.39, -1.52, -1.51], "O113": [-1.81, -2.64, -0.5], "Si15": [2.01, -1.44, 2.12], "Si1": [-1.38, 3.04, 1.31], "Al257": [-1.2, 0.28, -3.43], "O251": [-1.74, -1.39, -3.02], "Si3": [-2.3, -3.15, 0.99], "Si5": [3.22, 2.38, 1.06], "Si19": [-2.0, -0.11, 3.72], "Si11": [-3.36, -1.46, 2.3]}}, "change of HSE06's formation energy in a cell of twice the area, eV": 0.02, "higher_forms_without_the_electronic_search": {"r²SCAN": [{"eV_higher": 0.98, "net_spin_moment_mu_B": 0, "new_bonds_angstrom": {"Si1–Si280": 2.41, "Si2–O111": 1.65, "Si4–Si280": 2.45, "Al153–O270": 2.1}, "broken_bonds_angstrom": {"Si1–Si2": 3.12, "O111–Si280": 3.18, "Al153–O251": 2.95}}, {"eV_higher": 1.93, "net_spin_moment_mu_B": 0, "new_bonds_angstrom": {"Si4–Si18": 2.45, "Si10–Si280": 2.36}, "broken_bonds_angstrom": {"Si10–Si18": 3.41}}]}}], "to_add_to_HSE06's_formation_energies_eV": {"with O from amorphous SiO₂ that is in equilibrium with the element Si": -4.29}, "agreement_of_the_functionals": {"formation_energies_of_one_sign": "3 of 3"}, "levels_in_a_second_code_eV": {"about": "Single points in VASP 6.6.1, at 600 eV in r²SCAN and 450 eV in HSE06, on the same structures, in the lowest of the spins tried and with no test of where the charge lies, with the same correction, and lined up with our DFT code's band edges by the middle of the clean cell's gap.", "r²SCAN": {"+2/+1": 0.01, "+2/0": -0.72, "+1/0": -1.45}}, "run_times": ["r²SCAN relaxation in our DFT code (283 atoms): 108 s on 16 vCPUs (AMD EPYC).", "search of the defect's forms with the learned potential PET-MAD, 2 runs (282 atoms): 309 to 740 s each on 16 vCPUs (AMD EPYC, Intel Xeon).", "r²SCAN single point with a search for lower states in our DFT code (283 atoms): 109 s on 16 vCPUs (AMD EPYC).", "r²SCAN rough single points on the proposed forms in our DFT code, 4 runs (282 atoms): 136 to 185 s each on 16 vCPUs (AMD EPYC 9755).", "r²SCAN relaxation in our DFT code, 16 runs (282 to 283 atoms): 11 to 26 s each on one H100.", "relaxations with a learned potential, and not DFT, 6 runs (282 atoms): 7 to 18 s each on one shared H100.", "r²SCAN single point with a search for lower states in our DFT code, 3 runs (282 atoms): 12 to 14 s each on one H100.", "HSE06 relaxation in our DFT code (283 atoms): 501 s on 16 vCPUs (AMD EPYC).", "HSE06 single point with a search for lower states in our DFT code, 6 runs (282 to 283 atoms): 38 to 69 s each on one H100.", "HSE06 relaxation in our DFT code, 7 runs (282 to 565 atoms): 17 to 105 s each on one H100.", "HISS single point with a search for lower states in our DFT code, 3 runs (282 atoms): 52 to 56 s each on one H100.", "HISS single point with a search for lower states in our DFT code (283 atoms): 63 s on one H200.", "TASK single point with a search for lower states in our DFT code, 3 runs (282 atoms): 12 to 14 s each on one H100.", "TASK single point with a search for lower states in our DFT code (283 atoms): 126 s on 16 vCPUs (AMD EPYC).", "HSE06 relaxation in our DFT code (566 atoms): 55 s on one H200."]}